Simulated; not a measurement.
{"formula": "Sc2Pt2Zn", "space_group": "Immm", "property": "relaxed structure and formation energy", "method": {"name": "r²SCAN", "program": "our DFT code", "known_error": "On alloys and other crystals with few anions or none in our tests, it missed measured formation enthalpies by 0.05 eV per atom and volumes by 1.5% on average. Its competing phases and elements may have used any of our builds. Put on one zero, their energies agreed within 0.13 meV per atom in nine of ten, but about one magnetic run in fifty ended in another state."}, "notes": ["A learned potential took the relaxation's first steps, and DFT finished it. No distortion of lower symmetry was looked for, except any that an order of spins or orbitals brings, so the crystal may be unstable against one.", "The values with spin–orbit coupling rest on a further run, with no atom moved. All the others leave it out. In our tests on six compounds, our DFT code and VASP differed by 0.01 eV per atom on average in the coupling's effect on the formation energy.", "The hull is built from a list of measured and predicted phases of these elements, in the same method. Most of those were relaxed by a learned potential and then loosely by DFT, which in a few left the potential's cell as it was.", "In our tests the cohesive energies of 22 transition metals missed by 0.4 eV per atom on average, and a compound carries its elements' errors in proportion.", "The states at the Fermi level are averaged over about 0.1 eV.", "The formation energy is relative to hcp Sc (ferromagnetic in r²SCAN, unlike the real metal; the moments lower that metal by about 40 meV per Sc atom), fcc Pt and hcp Zn.", "Our list of phases has no other structure of this formula, so none was compared."], "values": {"formation_energy_eV_per_atom": -1.091, "energy_above_hull_meV_per_atom": 46, "cohesive_energy_eV_per_atom": 5.27, "band_gap_eV": 0.0, "states_at_fermi_level_per_eV_per_atom": 0.68, "unenhanced_sommerfeld_coefficient_mJ_per_K2_per_mol_of_atoms": 1.61, "density_g_per_cm3": 10.06, "volume_Å3_per_atom": 18.0, "magnetic_order": "none", "formation_energy_with_spin_orbit_eV_per_atom": -1.08, "band_gap_with_spin_orbit_eV": 0.0, "states_at_fermi_level_with_spin_orbit_per_eV_per_atom": 0.71, "dimensions_of_bonding": 3, "is_polar": false, "nearest_neighbours_Å": {"Pt–Zn": 2.57, "Sc–Pt": 2.73}, "neighbours": {"Sc": "6 Pt (2 at 2.73 and 4 at 2.92 Å), 5 Sc (1 at 3.04 and 4 at 3.58 Å) and 4 Zn (2 at 3.14 and 2 at 3.16 Å)", "Pt": "2 Zn at 2.57 Å, 2 Pt at 2.63 and 2.91 Å and 6 Sc (2 at 2.73 and 4 at 2.92 Å)", "Zn": "4 Pt at 2.57 Å and 8 Sc (4 at 3.14 and 4 at 3.16 Å) [distorted icosahedron]"}, "lowest_mixture_of_other_formulas": [{"formula": "ScPtZn", "space_group": "Cmcm", "share_of_atoms": 0.6, "formation_energy_eV_per_atom": -1.015, "structure_is_from": "the Materials Project"}, {"formula": "ScPt", "space_group": "Cmcm", "share_of_atoms": 0.4, "formation_energy_eV_per_atom": -1.32, "structure_is_from": "OQMD"}], "energy_above_that_mixture_meV_per_atom": 46}, "structure": {"cell": {"a": 4.233, "b": 5.548, "c": 7.665}, "sites": [["Sc", "4i", 0, 0, 0.3019], ["Pt", "4g", 0, 0.2626, 0], ["Zn", "2b", 0, 0.5, 0.5]], "relaxed_in": "r²SCAN", "before_relaxation": {"source": "a calculated one from the Alexandria database", "space_group": "Immm", "cell": {"a": 4.297, "b": 5.569, "c": 7.661}, "sites": [["Sc", "4i", 0, 0, 0.3023], ["Pt", "4g", 0, 0.2627, 0], ["Zn", "2b", 0, 0.5, 0.5]]}}, "notes_on_the_results": {"notes": ["The ScPt in the mixture lies 15 meV per atom below a measured form, which is in space group Pm-3m (COD 1523662).", "No lower state came from starting with parallel or opposed spins."]}, "run_times": {"relaxation_and_ground_state": ["The learned potential PET-MAD, first guess at the structure, which DFT may not use (5 atoms): 12 s on 4 vCPUs (Intel Xeon).", "Our DFT code, r²SCAN single point, 9 runs: from 6 s (5 atoms, 96 k-points, spin-polarised) to 20 s (10 atoms, 216 k-points, spin-polarised, light settings) on 4 vCPUs (AMD EPYC), summing to 1.9 min.", "Our DFT code, r²SCAN single point, 2 runs (10 atoms, 216 k-points, spin-polarised, light settings): 9 to 11 s each on 16 vCPUs (AMD EPYC).", "Our DFT code, r²SCAN relaxation (5 atoms, 576 k-points, 6 steps): 16 s on 4 vCPUs (AMD EPYC).", "Our DFT code, r²SCAN single point with band energies (5 atoms, 576 k-points, bands at 398 k-points): 18 s on 4 vCPUs (AMD EPYC).", "Our DFT code, r²SCAN single point with density of states (5 atoms, 7×7×7 k-mesh, 14×14×14 k-mesh for the density of states): 14 s on 4 vCPUs (AMD EPYC).", "Our DFT code, r²SCAN+SOC single point with density of states (5 atoms, 7×7×7 k-mesh, 14×14×14 k-mesh for the density of states): 23 s on 16 vCPUs (AMD EPYC).", "Together these used 23 vCPU-minutes."]}}